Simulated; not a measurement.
{"material": "amorphous SiO₂/largely crystalline HfO₂ with an oxide layer of 50% Ge and 50% La, at 3.6×10¹⁴ cations/cm²", "family": "thinner and thicker dipole layers between amorphous silica and largely crystalline hafnia", "design": {"dopant": "La", "codopant": "Ge", "share": 50, "cations": 4}, "added_cations_1e14_per_cm2": {"Ge": 1.81, "La": 1.81}, "method": "Learned potentials made this structure. NEP89 quenched the two films, and PET-MAD relaxed them, and then, with every mass set to 25 u, melted the middle of the stack at 5000 K, held it at 3200 K for 4.5 ps, cooled it to 1400 K in 9 ps and then to 100 K, and relaxed it. r²SCAN at 500 eV (PAW, Γ point, dipole correction) then relaxed it for up to 12 steps, towards 0.12 eV/Å. Atoms tagged 0 stayed where the potentials put them, and those tagged 2 moved as one body. The undoped stacks' and crystalline oxides' values were calculated beforehand in the DFT code, with the same PAW files. A threshold shift is the vacuum step of a blank, which is the same stack with a layer of HfO₂, less this stack's. The blank's layer has as many cations as this one. What HSE06 adds to the blank is taken from a blank with eight. No cell was tested for whether bonds still join the silica to the hafnia.", "check_against_measurements": "At this dose the method failed its check. With La, Al and Y, mean shifts from the blank were 0.165 V off, where predicting no shift gives 0.166, though the three came out in the measured order. From the stack with no layer, which wasn't the check's zero, they were 0.05 V off. The measured values were interpolated or scaled from other doses, and the other elements and quantities are unchecked at this one. No measured shift was compared for Ge. Measured with La alone, in other stacks: −55 mV for each 10¹⁴/cm² (Suarez-Segovia et al., IEEE Electron Device Letters), and −0.35 V from a cap of unknown dose (Sato et al., VLSI Symposium 2008).", "limits": "There is no silicon channel, gate metal or fixed charge, and the layer was put at the interface by hand. The potentials have no explicit long-range electrostatics. PET-MAD's energies favour large dipoles more than r²SCAN's do, so it probably exaggerates differences between layers. The slab's free faces can set its gap. The melt's height is fixed by an assumed volume for each oxide, which the added thickness mostly repeats.", "note": "This is one small glass. Its step scatters from glass to glass by 0.6 to 1.2 V, depending on the layer, so only the mean of many is a prediction. A state's shares are as the DFT code divides it among the atoms, and another division would give other shares.", "zero_of_the_shifts": "The blank only adds HfO₂ to HfO₂, which should shift nothing, yet its vacuum step lies 0.21 ± 0.05 V from that of the stack with no layer, for an unknown cause. So the zero of these shifts is unsure by about that much, and those from the blank were mostly more negative than the measured ones.", "threshold_shift_of_all_cells_V": {"mean": -0.225, "standard_error": 0.069, "cells": 127, "mean_from_the_stack_with_no_layer": -0.007}, "r2SCAN": {"vacuum_step_hafnia_less_silica_eV": -1.825, "slab_gap_eV": 4.142, "highest_filled_state_shares": {"O": 0.95, "Si": 0.04, "Hf": 0.0, "Ge": 0.0, "La": 0.0}, "lowest_empty_state_shares": {"O": 0.25, "Si": 0.01, "Hf": 0.08, "Ge": 0.01, "La": 0.65}, "threshold_shift_V": -0.421, "largest_force_left_eV_per_angstrom": 0.094, "dopants": {"Ge": {"effective_coordination_number": 3.91, "oxygen_bond_angstrom": 1.754, "share_of_its_oxygens_on_Si": 0.62, "share_of_its_oxygens_on_Hf": 0.25}, "La": {"effective_coordination_number": 6.39, "oxygen_bond_angstrom": 2.488, "share_of_its_oxygens_on_Si": 0.64, "share_of_its_oxygens_on_Hf": 0.57}}, "Si_O_Si_bridges": 42, "oxygens_on_one_Si": 13, "O_O_bonds": 0}, "structure_from_the_learned_potentials": {"cell_angstrom": [10.5, 10.5, 28.0], "elements": "O O O O Si Si O Si Si Si Si O O Si O O O O Si O O O Si O O O Si Si O Si Si Si Si O O O O Si O O O Si O Si O O O O Si O O O O O O Si Si O Si O O O O O Si O O O O Si O O Hf O O O O O O O O O O O O O O Hf O Hf O Hf O O Hf O O O O O Hf Hf O Hf O O O O O Hf O Hf Hf Hf O Hf O Hf O Hf O O O O O O Hf Hf Hf O Hf O O O Hf Hf Hf O O O O Hf Hf O O O Ge O O O La O La Ge O", "tags": "11100110101111110100100100100100010101110111101110000011010011101010010111211112112221122211221212112121222222211222121212121112221211212112111211111111111", "positions_angstrom": [[1.168, 4.094, 11.293], [3.389, 0.573, 17.291], [3.417, 4.085, 17.169], [1.158, 9.436, 7.37], [10.282, 9.322, 8.177], [4.505, 6.35, 12.77], [2.331, 0.687, 13.171], [3.871, 9.848, 6.685], [0.448, 2.736, 11.864], [7.702, 5.45, 6.636], [4.142, 0.102, 9.561], [3.454, 7.434, 10.034], [1.074, 6.562, 10.557], [8.993, 7.686, 13.751], [1.854, 8.87, 11.716], [9.348, 2.557, 11.629], [6.388, 6.367, 6.437], [0.015, 10.236, 12.262], [8.786, 3.986, 9.029], [4.925, 8.612, 6.515], [10.235, 4.58, 9.292], [4.45, 1.598, 9.006], [5.206, 7.167, 7.198], [8.166, 9.928, 10.83], [5.641, 7.363, 8.763], [8.546, 9.056, 5.597], [2.299, 7.442, 11.173], [4.771, 2.083, 7.493], [7.656, 3.997, 5.902], [1.115, 5.046, 9.962], [1.164, 9.407, 5.759], [3.706, 4.853, 8.093], [9.131, 0.048, 6.0], [4.698, 5.061, 9.384], [3.899, 6.18, 7.157], [7.769, 3.812, 10.272], [9.299, 10.493, 7.629], [7.766, 2.874, 11.584], [6.44, 9.992, 12.788], [4.959, 7.368, 13.939], [9.624, 7.906, 7.716], [9.598, 9.308, 11.262], [10.489, 7.211, 14.291], [6.715, 10.498, 11.236], [5.565, 10.037, 10.195], [0.422, 7.996, 5.351], [3.138, 0.154, 10.768], [5.448, 6.593, 11.446], [4.856, 6.601, 9.938], [3.931, 3.467, 7.261], [6.352, 2.299, 7.361], [4.395, 0.877, 6.45], [0.125, 0.099, 5.293], [2.744, 9.601, 5.5], [8.737, 9.16, 14.408], [1.791, 0.08, 11.708], [9.46, 7.758, 6.08], [9.187, 7.938, 12.14], [7.792, 2.586, 6.707], [8.871, 6.288, 5.86], [0.46, 2.873, 13.506], [6.823, 1.606, 11.276], [8.115, 6.487, 14.416], [8.246, 1.367, 5.718], [3.445, 1.269, 14.267], [8.867, 2.793, 7.918], [1.177, 1.527, 11.102], [2.251, 5.004, 8.792], [7.91, 5.144, 8.242], [1.168, 7.56, 15.354], [3.472, 9.816, 8.273], [10.383, 9.253, 9.811], [2.15, 2.337, 17.314], [3.34, 9.21, 19.063], [1.622, 9.376, 22.704], [4.051, 10.364, 14.766], [0.593, 2.442, 18.662], [6.095, 7.696, 16.671], [5.913, 5.677, 18.091], [6.864, 5.878, 22.707], [5.86, 9.521, 18.415], [1.637, 9.085, 15.261], [1.936, 7.626, 20.887], [9.68, 9.381, 22.654], [9.676, 5.885, 22.662], [7.168, 3.623, 12.906], [0.623, 5.726, 18.732], [5.717, 0.628, 22.276], [4.467, 4.135, 20.694], [8.309, 5.882, 21.185], [2.443, 2.037, 15.282], [4.774, 7.625, 18.487], [4.467, 0.628, 20.689], [7.192, 4.13, 20.891], [7.242, 5.882, 16.386], [7.191, 0.63, 20.891], [3.411, 6.043, 18.928], [4.423, 5.888, 22.652], [8.628, 5.858, 19.117], [8.808, 4.652, 16.702], [5.721, 4.13, 22.279], [4.775, 0.74, 18.678], [7.191, 7.63, 20.894], [4.822, 8.692, 15.327], [1.94, 0.628, 20.887], [9.719, 0.63, 20.701], [9.678, 2.38, 22.656], [6.866, 9.38, 22.707], [1.937, 4.132, 20.881], [3.055, 9.378, 21.171], [4.424, 9.381, 22.644], [9.884, 0.715, 18.546], [2.032, 9.48, 17.445], [0.474, 0.628, 22.282], [9.718, 4.132, 20.702], [5.716, 7.629, 22.28], [0.874, 0.651, 16.962], [0.475, 4.129, 22.283], [8.624, 7.547, 17.041], [0.472, 7.627, 22.285], [3.572, 7.984, 16.847], [1.621, 5.875, 22.705], [8.528, 9.3, 19.076], [1.621, 2.382, 22.698], [6.216, 4.467, 15.4], [3.331, 2.384, 19.084], [4.821, 4.049, 18.604], [3.057, 5.88, 21.174], [8.307, 9.38, 21.183], [4.424, 2.38, 22.643], [9.733, 4.088, 18.528], [6.865, 2.379, 22.703], [0.863, 4.05, 16.755], [8.784, 0.285, 16.921], [8.309, 2.379, 21.182], [9.905, 7.472, 18.633], [3.056, 2.381, 21.169], [5.8, 2.373, 18.284], [8.627, 2.4, 19.044], [9.719, 7.627, 20.701], [0.531, 9.36, 18.756], [2.08, 5.642, 17.351], [7.574, 9.258, 17.268], [4.466, 7.628, 20.691], [4.765, 2.204, 13.907], [1.95, 6.134, 15.318], [7.452, 10.445, 14.158], [2.942, 6.632, 12.435], [4.574, 4.804, 13.182], [6.491, 9.944, 15.545], [0.139, 0.621, 14.607], [0.883, 7.53, 17.013], [10.275, 4.654, 14.776], [5.702, 3.71, 13.907], [8.419, 1.333, 14.158]]}, "structure_after_r2SCAN": {"cell_angstrom": [10.5, 10.5, 28.0], "elements": "O O O O Si Si O Si Si Si Si O O Si O O O O Si O O O Si O O O Si Si O Si Si Si Si O O O O Si O O O Si O Si O O O O Si O O O O O O Si Si O Si O O O O O Si O O O O Si O O Hf O O O O O O O O O O O O O O Hf O Hf O Hf O O Hf O O O O O Hf Hf O Hf O O O O O Hf O Hf Hf Hf O Hf O Hf O Hf O O O O O O Hf Hf Hf O Hf O O O Hf Hf Hf O O O O Hf Hf O O O Ge O O O La O La Ge O", "tags": "11100110101111110100100100100100010101110111101110000011010011101010010111211112112221122211221212112121222222211222121212121112221211212112111211111111111", "positions_angstrom": [[1.295, 3.841, 11.175], [3.867, 0.245, 17.067], [3.846, 3.777, 16.976], [1.158, 9.436, 7.37], [10.282, 9.322, 8.177], [4.718, 6.173, 12.724], [2.465, 0.521, 13.083], [3.871, 9.848, 6.685], [0.563, 2.485, 11.723], [7.702, 5.45, 6.636], [4.238, 0.065, 9.525], [3.494, 7.295, 10.046], [1.151, 6.374, 10.741], [9.23, 7.438, 13.666], [1.942, 8.712, 11.717], [9.472, 2.402, 11.449], [6.388, 6.367, 6.437], [0.106, 10.072, 12.262], [8.786, 3.986, 9.029], [4.925, 8.612, 6.515], [10.226, 4.591, 9.327], [4.45, 1.598, 9.006], [5.206, 7.167, 7.198], [8.272, 9.761, 10.767], [5.641, 7.363, 8.763], [8.546, 9.056, 5.597], [2.409, 7.276, 11.234], [4.771, 2.083, 7.493], [7.656, 3.997, 5.902], [1.149, 4.938, 9.975], [1.164, 9.407, 5.759], [3.706, 4.853, 8.093], [9.131, 0.048, 6.0], [4.744, 4.999, 9.343], [3.899, 6.18, 7.157], [7.8, 3.766, 10.281], [9.299, 10.493, 7.629], [7.894, 2.734, 11.513], [6.588, 9.822, 12.706], [5.299, 7.133, 13.876], [9.624, 7.906, 7.716], [9.705, 9.174, 11.227], [10.769, 7.049, 14.171], [6.832, 10.365, 11.154], [5.693, 9.989, 10.073], [0.422, 7.996, 5.351], [3.322, -0.029, 10.792], [5.589, 6.476, 11.375], [4.92, 6.522, 9.912], [3.931, 3.467, 7.261], [6.352, 2.299, 7.361], [4.395, 0.877, 6.45], [0.125, 0.099, 5.293], [2.744, 9.601, 5.5], [8.805, 8.833, 14.417], [1.929, -0.109, 11.646], [9.46, 7.758, 6.08], [9.339, 7.775, 12.073], [7.792, 2.586, 6.707], [8.871, 6.288, 5.86], [0.615, 2.584, 13.362], [6.958, 1.467, 11.215], [8.452, 6.146, 14.268], [8.246, 1.367, 5.718], [3.688, 1.019, 14.091], [8.867, 2.793, 7.918], [1.266, 1.264, 10.957], [2.251, 5.004, 8.792], [7.91, 5.144, 8.242], [1.518, 7.305, 15.178], [3.472, 9.816, 8.273], [10.497, 9.183, 9.79], [2.595, 2.035, 17.165], [3.831, 8.911, 18.869], [2.143, 9.042, 22.492], [4.318, 10.088, 14.468], [1.072, 2.13, 18.518], [6.526, 7.42, 16.433], [6.366, 5.408, 17.953], [7.385, 5.544, 22.495], [6.345, 9.187, 18.23], [2.027, 8.815, 15.12], [2.457, 7.292, 20.675], [10.201, 9.047, 22.442], [10.197, 5.552, 22.45], [7.376, 3.429, 12.885], [1.095, 5.432, 18.545], [6.238, 0.295, 22.063], [4.988, 3.802, 20.482], [8.83, 5.548, 20.973], [2.741, 1.782, 15.154], [5.253, 7.307, 18.289], [4.988, 0.295, 20.477], [7.713, 3.797, 20.679], [7.628, 5.581, 16.221], [7.712, 0.296, 20.679], [3.873, 5.722, 18.727], [4.944, 5.554, 22.44], [9.108, 5.523, 18.906], [9.202, 4.326, 16.492], [6.242, 3.796, 22.067], [5.265, 0.416, 18.446], [7.712, 7.296, 20.681], [5.14, 8.502, 15.198], [2.461, 0.295, 20.675], [10.24, 0.296, 20.489], [10.199, 2.046, 22.444], [7.386, 9.046, 22.495], [2.458, 3.798, 20.669], [3.576, 9.044, 20.959], [4.944, 9.047, 22.432], [10.344, 0.39, 18.357], [2.472, 9.163, 17.295], [0.995, 0.294, 22.07], [10.239, 3.798, 20.49], [6.237, 7.295, 22.067], [1.334, 0.336, 16.856], [0.996, 3.795, 22.07], [9.055, 7.212, 16.846], [0.993, 7.293, 22.073], [3.98, 7.655, 16.685], [2.142, 5.541, 22.493], [8.993, 8.99, 18.832], [2.142, 2.048, 22.486], [6.442, 4.208, 15.344], [3.841, 2.057, 18.88], [5.285, 3.728, 18.375], [3.578, 5.546, 20.962], [8.828, 9.046, 20.971], [4.945, 2.047, 22.431], [10.211, 3.775, 18.303], [7.386, 2.046, 22.491], [1.274, 3.754, 16.611], [9.284, -0.036, 16.677], [8.83, 2.046, 20.969], [10.349, 7.162, 18.427], [3.577, 2.047, 20.957], [6.267, 2.062, 18.04], [9.11, 2.071, 18.826], [10.24, 7.293, 20.489], [1.004, 9.028, 18.619], [2.521, 5.348, 17.153], [8.03, 8.944, 17.006], [4.987, 7.294, 20.479], [4.986, 1.987, 13.753], [2.262, 5.855, 15.114], [7.634, 10.243, 14.057], [3.148, 6.524, 12.483], [4.779, 4.616, 13.109], [6.721, 9.851, 15.517], [0.363, 0.367, 14.574], [1.298, 7.24, 16.841], [10.654, 4.424, 14.604], [5.896, 3.503, 13.838], [8.662, 1.074, 14.014]]}, "run_times": ["melt and quench of 2 cells with the learned potential PET-MAD, 64 runs (155 atoms): 2,180 to 5,433 s each on 4 vCPUs (AMD EPYC, Intel Xeon).", "r²SCAN relaxation, 128 runs (155 atoms): 104 to 811 s each on 16 vCPUs (AMD EPYC, Intel Xeon).", "HSE06 single point, 4 runs (155 atoms): 494 to 588 s each on 16 vCPUs (AMD EPYC)."]}